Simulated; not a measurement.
{"formula": "Ag2S", "space_group": "Cmcm", "property": "electric field gradients and quadrupole couplings", "method": {"name": "r²SCAN", "program": "dft", "known_error": "In our tests on 74 crystals, 83 quadrupole couplings of various elements lay typically 10% from the measured ones, and within 25% four times in five, though small ones can be far off."}, "notes": ["The gradients are for atoms at rest. Vzz is the tensor's principal value of largest size. A coupling is the size of eQVzz/h, for the isotope's tabulated quadrupole moment Q (Stone, IAEA, INDC(NDS)-0833, 2021). A site's number counts its element's sites in the structure's order.", "The remaining notes are on the crystal's structure and ground state.", "r²SCAN puts Cu's and Ag's filled d levels too high, so such a compound's gap is typically 0.6 to 1.1 eV too narrow, and can close."], "caution": "Some of these results are doubtful; see the notes after them.", "structure": {"cell": {"a": 4.76, "b": 6.963, "c": 7.379}, "sites": [["Ag", "4a", 0, 0, 0], ["Ag", "4c", 0, 0.387, 0.25], ["S", "4c", 0, 0.7751, 0.25]], "relaxed_in": "r²SCAN", "starting_structure": "a measured one from the Crystallography Open Database"}, "values": {"sites": {"Ag1": {"Vzz_1e21_V_per_m2": -18.1, "asymmetry": 0.01}, "Ag2": {"Vzz_1e21_V_per_m2": 12.5, "asymmetry": 0.87}, "S": {"Vzz_1e21_V_per_m2": -1.47, "asymmetry": 0.2, "Vzz_axis": "along c", "isotope": "33S", "quadrupole_coupling_size_MHz": 2.46, "highest_NQR_line_MHz": 1.24}}}, "ground_state": {"method": "r²SCAN", "program": "dft", "energy_above_hull_meV_per_atom": 0, "magnetic_order": "none"}, "notes_on_the_results": {"notes": ["By Löwdin's projections, S's p orbital along the axis of Vzz holds 1.66 electrons, and the two across it 1.64 each on average. These counts move charge from anions to cations, so they compare only between sites with like neighbours, and to about 0.03 electron. So small an imbalance says little about the gradient.", "Where the asymmetry is near 1, Vzz's sign and axis say little.", "The remaining notes are on the crystal's structure and ground state.", "Its volume ends 8% larger than in the measured structure from which it began, which is beyond the usual error.", "The crystal's relaxation began in space group P2_1/c with 12 atoms in the primitive cell, and ended within 0.03 Å of the higher symmetry of space group Cmcm.", "Only estimates put some other structures of this formula higher, so one may still be lower. They rest partly on a stored DFT result in the DFT code's r²SCAN+rVV10, shifted by a fit to the scale of the DFT code's r²SCAN, and partly on a structure that a learned potential relaxed, and DFT didn't."]}, "run_times": {"this_property": ["r²SCAN single point with electric field gradients (6 atoms, 405 k-points): 5 s on 4 vCPUs (AMD EPYC).", "r²SCAN single point (6 atoms, 405 k-points): 10 s on 4 vCPUs (AMD EPYC).", "Together these used 60 vCPU-seconds."]}}